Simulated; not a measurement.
{"formula": "CsTbCdSe3", "space_group": "Cmcm", "property": "infrared spectrum", "method": {"name": "r²SCAN+rVV10, from the harmonic vibrations at Γ and the Born charges, with the response to a field in r²SCAN", "program": "our DFT code", "known_error": "In our tests of r²SCAN on 200 measured infrared and Raman lines of 41 crystals, half of the frequencies were within 1.6% and nine in ten within 7%, soft ones worst, but no intensity was compared with a measurement; none of those tests used our PAW files with 4f in the core."}, "notes": ["By symmetry, the optical modes are 5Ag + 4B1g + B2g + 5B3g, seen in Raman spectra alone; 6B1u + 6B2u + 4B3u, seen in infrared spectra alone; and 2Au, seen in neither.", "Only a few kinds of bond are examined in naming a mode's motion, so it may also stretch others.", "The lines are at their harmonic, transverse frequencies. Stability away from Γ wasn't calculated. Intensities are areas, averaged over directions and for a mole of the formula as it's written. A relative one has the largest as 100, and is null where symmetry forbids the line. Brackets give the direction of the field that is absorbed. Only the main shares of the kinetic energy are given.", "The remaining notes are on the crystal's structure and ground state.", "Tb is calculated as trivalent, with its 4f electrons held in the core, so their moment and levels are left out. Its PAW file is pslibrary's, regenerated with an added f projector that was set by agreement with VASP.", "The gap in r²SCAN+rVV10 is usually too narrow, but the 4f levels that are left out, above all Pr's and Tb's, can really lie inside a wide gap, and make the real one narrower still."], "caution": "Some of these results are doubtful; see the notes after them.", "values": {"infrared_active_lines": 16, "strongest_line_cm-1": 113, "its_intensity_km_per_mol": 340, "total_intensity_km_per_mol": 954, "highest_polar_longitudinal_frequency_cm-1": 220, "lines": [{"frequency_cm-1": 37, "symmetry": "B1u (∥ c)", "relative_intensity": 0, "raman_active": false, "kinetic_energy": "Cs 38%, Tb 33%, Se 27%"}, {"frequency_cm-1": 43, "symmetry": "Ag", "relative_intensity": null, "raman_active": true, "kinetic_energy": "Cd 40%, Cs 35%, Se 25%"}, {"frequency_cm-1": 43, "symmetry": "B1g", "relative_intensity": null, "raman_active": true, "kinetic_energy": "Cs 82%"}, {"frequency_cm-1": 49, "symmetry": "B3g", "relative_intensity": null, "raman_active": true, "kinetic_energy": "Cs 98%"}, {"frequency_cm-1": 50, "symmetry": "Au", "relative_intensity": null, "raman_active": false, "kinetic_energy": "Tb 57%, Se 43%"}, {"frequency_cm-1": 53, "symmetry": "B3u (∥ a)", "relative_intensity": 0, "raman_active": false, "kinetic_energy": "Cs 76%, Tb 16%"}, {"frequency_cm-1": 55, "symmetry": "B1u (∥ c)", "relative_intensity": 4, "raman_active": false, "kinetic_energy": "Cs 41%, Se 30%, Tb 27%"}, {"frequency_cm-1": 63, "symmetry": "B2u (∥ b)", "relative_intensity": 3, "raman_active": false, "kinetic_energy": "Se 30%, Tb 30%, Cd 28%"}, {"frequency_cm-1": 66, "symmetry": "B1g", "relative_intensity": null, "raman_active": true, "kinetic_energy": "Cd 61%, Se 22%, Cs 17%"}, {"frequency_cm-1": 71, "symmetry": "B3u (∥ a)", "relative_intensity": 0, "raman_active": false, "kinetic_energy": "Cd 53%, Se 29%, Tb 16%"}, {"frequency_cm-1": 75, "symmetry": "B3g", "relative_intensity": null, "raman_active": true, "kinetic_energy": "Cd 50%, Se 49%"}, {"frequency_cm-1": 75, "symmetry": "Ag", "relative_intensity": null, "raman_active": true, "kinetic_energy": "Cs 64%, Cd 21%"}, {"frequency_cm-1": 79, "symmetry": "B2u (∥ b)", "relative_intensity": 9, "raman_active": false, "kinetic_energy": "Cs 66%, Cd 21%"}, {"frequency_cm-1": 91, "symmetry": "B1u (∥ c)", "relative_intensity": 11, "raman_active": false, "kinetic_energy": "Tb 44%, Se 29%, Cd 27%"}, {"frequency_cm-1": 104, "symmetry": "B2u (∥ b)", "relative_intensity": 0, "raman_active": false, "kinetic_energy": "Tb 80%, Se 16%"}, {"frequency_cm-1": 113, "symmetry": "Au", "relative_intensity": null, "raman_active": false, "kinetic_energy": "Se 57%, Tb 43%"}, {"frequency_cm-1": 113, "symmetry": "B3u (∥ a)", "relative_intensity": 100, "raman_active": false, "kinetic_energy": "Se 55%, Tb 44%"}, {"frequency_cm-1": 116, "symmetry": "B2g", "relative_intensity": null, "raman_active": true, "kinetic_energy": "Se 100%"}, {"frequency_cm-1": 117, "symmetry": "B1g", "relative_intensity": null, "raman_active": true, "kinetic_energy": "Se 98%"}, {"frequency_cm-1": 128, "symmetry": "B1u (∥ c)", "relative_intensity": 91, "raman_active": false, "kinetic_energy": "Se 59%, Tb 30%"}, {"frequency_cm-1": 133, "symmetry": "B3g", "relative_intensity": null, "raman_active": true, "kinetic_energy": "Se 96%"}, {"frequency_cm-1": 144, "symmetry": "B1u (∥ c)", "relative_intensity": 3, "raman_active": false, "kinetic_energy": "Se 64%, Tb 36%"}, {"frequency_cm-1": 145, "symmetry": "Ag", "relative_intensity": null, "raman_active": true, "kinetic_energy": "Se 98%"}, {"frequency_cm-1": 157, "symmetry": "B2u (∥ b)", "relative_intensity": 10, "raman_active": false, "kinetic_energy": "Se 52%, Tb 47%"}, {"frequency_cm-1": 165, "symmetry": "Ag", "relative_intensity": null, "raman_active": true, "kinetic_energy": "Se 75%, Cd 25%", "motion": "stretches Cd–Se"}, {"frequency_cm-1": 166, "symmetry": "B2u (∥ b)", "relative_intensity": 5, "raman_active": false, "kinetic_energy": "Se 91%"}, {"frequency_cm-1": 167, "symmetry": "B1g", "relative_intensity": null, "raman_active": true, "kinetic_energy": "Se 72%, Cd 28%", "motion": "stretches Cd–Se"}, {"frequency_cm-1": 168, "symmetry": "B3g", "relative_intensity": null, "raman_active": true, "kinetic_energy": "Se 99%"}, {"frequency_cm-1": 168, "symmetry": "B3u (∥ a)", "relative_intensity": 18, "raman_active": false, "kinetic_energy": "Se 72%, Cd 28%", "motion": "stretches Cd–Se"}, {"frequency_cm-1": 183, "symmetry": "Ag", "relative_intensity": null, "raman_active": true, "kinetic_energy": "Se 87%", "motion": "stretches Cd–Se"}, {"frequency_cm-1": 200, "symmetry": "B2u (∥ b)", "relative_intensity": 15, "raman_active": false, "kinetic_energy": "Se 61%, Cd 26%", "motion": "stretches Cd–Se"}, {"frequency_cm-1": 211, "symmetry": "B3g", "relative_intensity": null, "raman_active": true, "kinetic_energy": "Se 56%, Cd 44%", "motion": "stretches Cd–Se"}, {"frequency_cm-1": 212, "symmetry": "B1u (∥ c)", "relative_intensity": 11, "raman_active": false, "kinetic_energy": "Se 54%, Cd 40%", "motion": "stretches Cd–Se"}]}, "structure": {"cell": {"a": 4.254, "b": 15.818, "c": 11.094}, "sites": [["Cs", "4c", 0, 0.257, 0.25], ["Tb", "4a", 0, 0, 0], ["Cd", "4c", 0, 0.5427, 0.25], ["Se", "4c", 0, 0.9405, 0.25], ["Se", "8f", 0, 0.3787, 0.5449]], "relaxed_in": "r²SCAN+rVV10", "starting_structure": "a measured one from the Crystallography Open Database"}, "ground_state": {"method": "r²SCAN+rVV10", "program": "our DFT code", "energy_above_hull_meV_per_atom": 0, "magnetic_order_without_4f_moments": "none"}, "notes_on_the_results": {"notes": ["The second strongest line, at 128 cm⁻¹, is 91% as strong as the strongest, so a small error could make them change places.", "The Born charges, as means over directions and each element's atoms, are 1.41 for Cs, 3.58 for Tb, 1.58 for Cd and −2.19 for Se. A line's dipole needn't follow from the mean Born charges, since their principal values run from 1.10 to 1.85 for Cs, from 1.79 to 4.59 for Tb, from 0.89 to 1.96 for Cd and from −3.25 to −1.24 for Se."]}, "run_times": {"this_property": ["Our DFT code, r²SCAN+rVV10 finite-difference Γ-point phonons with their ground state (12 atoms, 40 k-points): 3.6 min on 16 vCPUs (AMD EPYC).", "Our DFT code, r²SCAN DFPT permittivity and Born charges with their ground state (12 atoms, 40 k-points, 80-point k-mesh for the field's response in a reduced basis): 1.9 min on 16 vCPUs (AMD EPYC).", "Together these used 89 vCPU-minutes."]}}